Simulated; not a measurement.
{"formula": "Y3CuAu2", "space_group": "P-3m1", "property": "electric field gradients and quadrupole couplings", "method": {"name": "r²SCAN", "program": "dft", "known_error": "In our tests on 74 crystals, 83 quadrupole couplings of various elements lay typically 10% from the measured ones, and within 25% four times in five, though small ones can be far off."}, "notes": ["Spin–orbit coupling is left out, which can move the gradients at and beside Au. In our tests it moved some heavy elements' by next to nothing, and Bi's in Bi₂Se₃ by over half."], "caution": "Some of these results are doubtful; see the notes after them.", "values": {"sites": null}, "structure": {"cell": {"a": 5.017, "c": 12.33}, "sites": [["Y", "2c", 0, 0, 0.2466], ["Y", "2d", "1/3", "2/3", 0.0816], ["Y", "2d", "1/3", "2/3", 0.5853], ["Cu", "2d", "1/3", "2/3", 0.8316], ["Au", "1a", 0, 0, 0], ["Au", "1b", 0, 0, 0.5], ["Au", "2d", "1/3", "2/3", 0.325]], "relaxed_in": "r²SCAN", "starting_structure": "a calculated one from the Alexandria database"}, "ground_state": {"method": "r²SCAN", "program": "dft", "energy_above_hull_meV_per_atom": 34, "magnetic_order": "none"}, "notes_on_the_results": {"notes": ["The gradients are for atoms at rest. Vzz is the tensor's principal value of largest size, in 10²¹ V/m², and η its asymmetry. C_Q is the size of eQVzz/h, for ¹⁹⁷Au, which has spin 3/2 and Q = +547 mb (Stone, IAEA, INDC(NDS)-0833, 2021). A site's number counts its element's sites in the structure's order. None is given as a value, since a gradient at Au didn't settle.", "At Au1, Vzz = +2.32 along c (towards a neighbouring Y) and η = 0, so ¹⁹⁷Au has C_Q = 30.7 MHz and its NQR line at 15.4 MHz. A coarser mesh of k-points changes it by 11%.", "At Au2, Vzz = +0.59 along c (towards a neighbouring Y) and η = 0, so ¹⁹⁷Au has C_Q = 7.78 MHz and its NQR line at 3.89 MHz. A coarser mesh of k-points changes it by 9%.", "The gradient at Au3 didn't settle, since its Vzz of about +0.57 changes by 0.18 on a coarser mesh of k-points.", "By Löwdin's projections, Au1's d orbitals hold 9.57 electrons, and dxy + dx²−y² − (dxz + dyz)/2 − dz² is 0.00, with z along the axis of Vzz; Au2's d orbitals hold 9.60 electrons, and dxy + dx²−y² − (dxz + dyz)/2 − dz² is −0.01, with z along the axis of Vzz. These counts move charge from anions to cations, so they compare only between sites with like neighbours, and to about 0.03 electron. A positive imbalance makes Vzz more positive, but uneven p orbitals, which aren't counted, often outweigh it.", "Vzz at other sites: Y1 +0.04, Y2 −0.65, Y3 +0.83, Cu −0.01.", "At another element's site that isn't called unsure, a coarser mesh of k-points may change the gradient by up to a quarter, or by 0.04 × 10²¹ V/m² where it is small."]}, "run_times": {"this_property": ["r²SCAN single point with electric field gradients (12 atoms, 882 k-points, 800 eV cutoff): 53 s on 16 vCPUs (AMD EPYC).", "r²SCAN single point with electric field gradients (12 atoms, 400 k-points, 800 eV cutoff): 81 s on 4 vCPUs (AMD EPYC).", "r²SCAN single point (12 atoms, 400 k-points): 41 s on 4 vCPUs (AMD EPYC).", "Together these used 22 vCPU-minutes."]}}